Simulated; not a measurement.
{"formula": "Ag2PtBr6", "space_group": "R-3", "property": "effective masses", "method": {"name": "r²SCAN+rVV10 without spin–orbit coupling or phonons, as the bare bands' conductivity masses, averaged over each edge's carriers at 300 K", "program": "The DFT code and BoltzTraP2 26.3.1"}, "notes": ["A carrier's mass is the harmonic mean over directions.", "The distance to the next band is the least at one k-point, among the states within 0.1 eV of the edge.", "Spin–orbit coupling on its heavy atoms can change the masses markedly.", "Coordinates of k are in the reciprocal axes of the conventional cell.", "The remaining notes are on the crystal's structure and ground state.", "r²SCAN+rVV10 puts Cu's and Ag's filled d levels too high, so such a compound's gap is typically 1 to 2 eV too narrow, and can close."], "caution": "Some of these results are doubtful; see the notes after them.", "values": {"electron_mass_mₑ": 1.6, "electron_masses_by_direction_mₑ": {"in the ab plane": 1.9, "along c": 1.3}, "electron_density_of_states_mass_mₑ": 5.0, "effective_density_of_conduction_states_at_300_K_per_cm3": 2.8e+20, "conduction_bottom_at": "near k = (0.39, −0.27, 1.04)", "distance_to_the_next_conduction_band_eV": 0.18, "hole_mass_mₑ": 2.7, "hole_masses_by_direction_mₑ": {"in the ab plane": 2.1, "along c": 5.3}, "hole_density_of_states_mass_mₑ": 8.0, "effective_density_of_valence_states_at_300_K_per_cm3": 5.6e+20, "valence_top_at": "near k = (0, 0, 0.75)", "distance_to_the_next_valence_band_eV": 0.0}, "structure": {"cell": {"a": 6.852, "c": 17.29}, "sites": [["Ag", "6c", 0, 0, 0.301], ["Pt", "3a", 0, 0, 0], ["Br", "18f", 0.0348, 0.3115, 0.0834]], "relaxed_in": "r²SCAN+rVV10", "starting_structure": "a calculated one, made by putting other elements into a structure from the Materials Project or the Crystallography Open Database and relaxing it with the learned potential PET-OMat"}, "ground_state": {"method": "r²SCAN+rVV10", "program": "dft", "energy_above_hull_meV_per_atom": 0, "magnetic_order": "none"}, "notes_on_the_results": {"notes": ["HSE06 puts the conduction bottom at zone-boundary point k = (0, 0.5, 1), so the electrons' masses may differ from these.", "The gap of these bands, 1.18 eV, is well under HSE06's with spin–orbit coupling, 2.04, so their edges may be other states than the real ones, or have other shapes."], "on_the_method": {"known_error": "These bands' gap is far from HSE06's, which our tests don't cover, and a light band's mass can then be off by a factor of two or more."}}, "run_times": {"this_property": ["r²SCAN+rVV10 single point with band energies, 3 runs (9 atoms, 50 k-points): from 7 s (bands at 2 k-points) to 14 s (bands at 56 k-points) on 4 vCPUs (AMD EPYC), summing to 30 s.", "r²SCAN+rVV10 single point with band energies, 4 runs (9 atoms, 50 k-points): from 12 s (bands at 269 k-points) to 14 s (bands at 274 k-points) on 16 vCPUs (AMD EPYC), summing to 52 s.", "BoltzTraP2, band interpolation and Boltzmann transport (9 atoms, 6 bands, 599 irreducible k-points): 26 s on 4 vCPUs (AMD EPYC).", "Together these used 18 vCPU-minutes."]}}